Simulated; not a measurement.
{"formula": "U2SiO8·2H2O", "space_group": "Fddd", "property": "lattice thermal conductivity", "of": {"temperature_K": 600}, "method": {"name": "the phonons' Boltzmann equation with three-phonon, four-phonon and isotope scattering, and wave-like tunnelling between branches, on forces from r²SCAN", "program": "The DFT code, phono3py 4.13 and FourPhonon 1.3, with our own scripts for the force constants", "known_error": "In our tests near 300 K, some in PBEsol, crystals that were too anharmonic for this method or had imaginary modes came out at 0.3 to 4 times the measured value."}, "notes": ["An element's sites are numbered in the order in which the structure lists them.", "Wavevectors q are in the reciprocal axes of the conventional cell.", "The vibrations are calculated without spin–orbit coupling, which can shift them with such heavy atoms.", "The remaining notes are on the crystal's structure and ground state.", "Where empty 5f levels set the gap, that in r²SCAN can be far narrower than a hybrid functional's, and we haven't tested it against measurement.", "With spin–orbit coupling a gap in r²SCAN is usually too narrow, so it needn't be nearer the real one than the gap without."], "caution": "Some of these results are doubtful; see the notes after them.", "values": {"conductivity_W_per_m_K": null}, "structure": {"origin_choice": 2, "cell": {"a": 8.092, "b": 11.398, "c": 18.774}, "sites": [["U", "16g", 0.125, 0.125, 0.2938], ["H", "32h", 0.0365, 0.0935, 0.4505], ["Si", "8a", 0.125, 0.125, 0.125], ["O", "16g", 0.125, 0.125, 0.4212], ["O", "32h", 0.023, 0.0443, 0.0682], ["O", "32h", 0.0629, 0.2915, 0.5447]], "relaxed_in": "r²SCAN", "starting_structure": "a measured one from the Crystallography Open Database"}, "ground_state": {"method": "r²SCAN", "program": "dft", "energy_above_hull_meV_per_atom": 4, "magnetic_order": "none"}, "notes_on_the_results": {"notes": ["The conductivity isn't settled, since at 600 K the calculated widths of its phonons are on average 78.9% of their frequencies, counting none as over 100%, and we trust this perturbation theory only up to 8%. Without four-phonon scattering, whose calculated rates are unsure once they are so high, the mean width would be 17.7%. The fitted force constants give no imaginary phonon.", "The solution itself came to 1.66 W/(m K), as a mean over directions. That and the figures below may be far off, and count as no values. In our tests, crystals that were too anharmonic mostly came out at 0.4 to 0.9 times their measured conductivities, but CuI at 4 times. The force constants were fitted to the forces in 44 randomly displaced supercells, with Born charges found by perturbation theory with r²SCAN.", "By direction, the solution came to 2.65 W/(m K) along a, 1.01 along b and 1.31 along c.", "The heat capacity is 2.65 MJ/(m³ K). In displacements as large as classical thermal motion's, the cubic forces are 24% of the harmonic ones. The strongest bonds set that figure, which says little of a loosely held atom. Over all the modes, most of which carry little heat, the phonons' widths are on average 78.9% of their frequencies, and would be 17.7% without four-phonon scattering. Four-phonon collisions make 76% of the scattering of those that carry the heat.", "Half of the heat is carried by phonons below 75 cm⁻¹, and nine tenths below 958, in a spectrum that reaches 3672 and whose widest gap runs from 1546 to 3566. Half is carried by free paths of over 0.38 nm, in modes that hold 0.93% of the heat capacity. Half is carried by phonons that are faster than 2.1 km/s, and half by those that live longer than 0.17 ps. These medians follow whichever modes still carry the heat, so more scattering can raise them. Those figures are of the mean over directions. In the worst one, half of the heat is carried by modes that hold 0.78% of the heat capacity, and the carriers' velocities have a median component that way of 1.7 km/s, and their lifetimes a median of 0.15 ps. In the best, those are 0.51%, 1.7 km/s and 0.18 ps.", "By frequency, in steps of 100 cm⁻¹ from zero, the shares of the heat are 52, 4, 4, 2, 0, 0, 0, 0, 20 and 17%, with 2% above 1000. By branch, counted from the lowest at each wavevector, the first 6 carry 15, 15, 14, 2, 1 and 1%, and the other 96 together 52%.", "These are the 8 modes with the largest shares of the heat on this mesh of 180 wavevectors, each with its number of equivalent wavevectors, its frequency, speed and lifetime, and their joint share: branch 3 at q = (0, 0, 1/3), ×2, 29 cm⁻¹, 4.7 km/s, 2.1 ps, 9.9%; branch 2 at q = (1/5, 0, 1/3), ×4, 27 cm⁻¹, 2.5 km/s, 1.2 ps, 4.2%; branch 2 at q = (1/5, 0, 0), ×2, 23 cm⁻¹, 2.5 km/s, 1.7 ps, 3.8%; branch 1 at q = (1/5, 0, 0), ×2, 15 cm⁻¹, 1.8 km/s, 2.2 ps, 2.6%; branch 1 at q = (1/5, 0, 1/3), ×4, 23 cm⁻¹, 2.1 km/s, 0.74 ps, 2.0%; branch 3 at q = (1/5, 0, 0), ×2, 31 cm⁻¹, 3.2 km/s, 0.50 ps, 1.9%; branch 1 at q = (1/5, 1/3, 1/3), ×8, 30 cm⁻¹, 1.7 km/s, 0.56 ps, 1.8%; branch 1 at q = (0, 0, 1/3), ×2, 11 cm⁻¹, 1.9 km/s, 2.4 ps, 1.8%. The modes nearest Γ also stand for the longer waves that the mesh misses, so their shares, and those of the lowest frequencies, depend on the mesh. The four-phonon rates are sampled at random, so the lifetime and share of a mode that is scattered mostly that way can be far off.", "It would be 23% higher without four-phonon scattering, the same with one isotope of each element, and the same by relaxation times. Tunnelling between modes gives 97% of it, or 1.6 W/(m K), which is left out of the shares of the heat above. In grains of 100 nm, whose walls scatter every phonon, it is 1.66 W/(m K), or 100% as much. That includes 1.6 W/(m K) of tunnelling, which was calculated again with the walls' scattering added to the modes' widths. Of the heat in those grains, tunnelling aside, half is carried below 75 cm⁻¹ and nine tenths below 960, and the lowest three branches carry 43%. With tunnelling, the conductivity within such a grain is 2.65 W/(m K) along a, 1.01 along b and 1.31 along c. Tunnelling isn't calculated again for the mean values without four-phonon scattering and with one isotope of each element, but is held at 1.6 W/(m K).", "By the fitted force constants, the lowest optical mode at Γ is 41 cm⁻¹, with 59% of its kinetic energy on U and 35% on O (19% on O1 and 14% on O3); and the lowest mode of the waves that double the cell, at the zone-boundary point q = (0, 0, 1), is 29 cm⁻¹, moving the atoms mostly along a, with 67% of its kinetic energy on U and 27% on O (11% on O3). Under 40 cm⁻¹ the fit can be off by tens of cm⁻¹, and can hide a weak instability. A mode can be low because its atoms are heavy, so these shares needn't show which atom is held most loosely.", "At 600 K its phonons are strongly damped. Heat then also shifts their frequencies, which is left out, and can change the value by a third or more. The widths and the four-phonon share may be too high, and the conductivity too low, since the crystal has stiff bonds, with phonons up to 3672 cm⁻¹, and where such bonds swing, as in a molecular ion, this method can overstate four-phonon scattering. Hydrogen's zero-point motion is large, and its effect on the force constants is left out. In our test, r²SCAN gave LiH 1.5 times its measured conductivity, and NaH 3 times a pressed pellet's.", "A separate calculation of its harmonic spectrum, by frozen waves, found no imaginary mode at its own wavevectors."]}, "run_times": {"this_property": ["Drawing of randomly displaced supercells: 3 s on 4 vCPUs (AMD EPYC).", "r²SCAN single point, 48 runs: from 12 s (102 atoms, 2 k-points) to 37 s (170 atoms, 4 k-points) on 16 vCPUs (AMD EPYC), summing to 16 min.", "r²SCAN DFPT permittivity and Born charges with their ground state (34 atoms, 45 k-points, 96-point k-mesh for the field's response in a reduced basis): 7.9 min on 16 vCPUs (AMD EPYC).", "phono3py and FourPhonon, phonon Boltzmann transport with three-phonon scattering and randomly sampled four-phonon processes, after a fit of force constants to given forces (34 atoms, 180 three-phonon q-points): 7.7 min on 16 vCPUs (AMD EPYC).", "Together these used 8.5 vCPU-hours."]}}